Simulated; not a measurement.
{"formula": "Sn3(PO4)2", "space_group": "C2/c", "property": "effective masses", "method": {"name": "r²SCAN without spin–orbit coupling or phonons, as the bare bands' conductivity masses, averaged over each edge's carriers at 300 K", "program": "The DFT code and BoltzTraP2 26.3.1", "known_error": "In our tests against HSE06 with spin–orbit coupling, r²SCAN's mean masses were 8% off for the electrons of 12 semiconductors and 13% off for the holes of nine, which were mostly too light."}, "notes": ["A carrier's mass is the harmonic mean over directions.", "The distance to the next band is the least at one k-point, among the states within 0.1 eV of the edge.", "Spin–orbit coupling on its heavy atoms can change the masses markedly.", "Coordinates of k are in the reciprocal axes of the conventional cell.", "The remaining notes are on the crystal's structure and ground state.", "The gap in r²SCAN is typically 20 to 30% too narrow, by our tests."], "values": {"electron_mass_mₑ": 0.76, "electron_masses_by_direction_mₑ": {"normal to the bc plane": 0.63, "along c": 0.82, "along b": 0.89}, "electron_density_of_states_mass_mₑ": 0.76, "effective_density_of_conduction_states_at_300_K_per_cm3": 1.7e+19, "conduction_bottom_at": "zone-boundary point k = (1, 0, 0)", "distance_to_the_next_conduction_band_eV": 0.88, "hole_mass_mₑ": 1.6, "hole_masses_by_direction_mₑ": {"at 17° from the normal to the ab plane": 0.72, "at 17° from a": 3.6, "along b": 4.1}, "hole_density_of_states_mass_mₑ": 3.6, "effective_density_of_valence_states_at_300_K_per_cm3": 1.7e+20, "valence_top_at": "near k = (0.55, 0, −0.29)", "distance_to_the_next_valence_band_eV": 0.0}, "structure": {"cell": {"a": 11.91, "b": 8.5, "c": 9.296, "beta": 118.34}, "sites": [["Sn", "4e", 0, 0.0871, 0.25], ["Sn", "8f", 0.1454, 0.4579, 0.9504], ["P", "8f", 0.2351, 0.2062, 0.6901], ["O", "8f", 0.1188, 0.2738, 0.244], ["O", "8f", 0.1593, 0.3559, 0.6152], ["O", "8f", 0.192, 0.0735, 0.5586], ["O", "8f", 0.2113, 0.1573, 0.833]], "relaxed_in": "r²SCAN", "starting_structure": "a guess, made by putting other elements into another crystal's structure, and relaxing or resizing it with learned potentials"}, "ground_state": {"method": "r²SCAN", "program": "dft", "energy_above_hull_meV_per_atom": 23, "magnetic_order": "none"}, "notes_on_the_results": {"notes": ["The remaining notes are on the crystal's structure and ground state.", "The crystal lies 23 meV per atom above another structure of this formula, a measured one (COD 2106762) in space group P2_1/c."]}, "run_times": {"this_property": ["r²SCAN single point with band energies, 6 runs (26 atoms, 30 k-points): from 13 s (bands at 46 k-points) to 44 s (bands at 291 k-points) on 16 vCPUs (AMD EPYC), summing to 2.9 min.", "r²SCAN single point with band energies (26 atoms, 30 k-points, bands at 1 k-point): 15 s on 4 vCPUs (AMD EPYC).", "BoltzTraP2, band interpolation and Boltzmann transport (26 atoms, 3 bands, 599 irreducible k-points): 25 s on 4 vCPUs (AMD EPYC).", "Together these used 49 vCPU-minutes."]}}